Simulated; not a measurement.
{"formula": "C11H7NO6", "space_group": "P-1", "property": "Bader charges", "method": {"name": "r²SCAN+rVV10, with Bader's analysis of the density", "program": "our DFT code", "known_error": "In our tests on over 100 crystals, our DFT code's and VASP's mean charges of an element differed by 0.01 e in the median, and by about 0.3 e at most, in perchlorates, where our DFT code's match a calculation with all the electrons."}, "notes": ["Sites are numbered by element in the order of the structure's list, and are given only where an element's atoms differ by 0.05 e or more.", "A Bader charge is not an oxidation state: in a salt it's usually smaller, and in an alloy it also counts how the atoms share the space.", "Our own script averages the atoms' charges, and gives any maximum of the density on a bond between two like atoms of a non-metal or metalloid to those atoms.", "The remaining notes are on the crystal's structure and ground state.", "In a crystal of molecules, the gap in r²SCAN+rVV10 was typically 35 to 45% narrower than by G₀W₀ in our tests."], "values": {"mean_charges_e": {"C": 0.41, "H": 0.11, "O": -0.95, "N": 0.36}, "charges_of_unlike_sites_e": {"C1": 1.58, "C2": 0.07, "C3": 0.5, "C4": 0.0, "C5": 0.02, "C6": -0.01, "C7": 1.72, "C8": 0.23, "C9": 0.02, "C10": 0.4, "C11": 0.0, "H1": 0.16, "H2": 0.13, "H3": 0.09, "H4": 0.07, "H5": 0.1, "H6": 0.16, "H7": 0.07, "O1": -1.2, "O2": -1.15, "O3": -1.14, "O4": -0.48, "O5": -0.49, "O6": -1.22}, "mean_basin_volumes_Å3": {"C": 8.9, "H": 6.0, "O": 15.5, "N": 7.1}}, "structure": {"cell": {"a": 7.27, "b": 7.832, "c": 10.051, "alpha": 72.13, "beta": 70.84, "gamma": 67.64}, "sites": [["C", "2i", 0.0026, 0.2453, 0.2396], ["C", "2i", 0.0383, 0.3877, 0.7444], ["C", "2i", 0.0849, 0.533, 0.1428], ["C", "2i", 0.1214, 0.6808, 0.6307], ["C", "2i", 0.1477, 0.4948, 0.6249], ["C", "2i", 0.2088, 0.7998, 0.5134], ["C", "2i", 0.2222, 0.6226, 0.0196], ["C", "2i", 0.2668, 0.4382, 0.4944], ["C", "2i", 0.3202, 0.7393, 0.386], ["C", "2i", 0.3385, 0.8879, 0.9282], ["C", "2i", 0.3482, 0.5576, 0.3758], ["H", "2i", 0.0433, 0.2481, 0.745], ["H", "2i", 0.189, 0.939, 0.5246], ["H", "2i", 0.3066, 0.908, 0.8252], ["H", "2i", 0.2943, 1.0218, 0.9595], ["H", "2i", 0.3859, 0.8329, 0.295], ["H", "2i", 0.437, 0.5058, 0.2782], ["H", "2i", 0.4997, 0.8099, 0.9245], ["O", "2i", 0.0269, 0.0933, 0.2196], ["O", "2i", 0.1024, 0.3602, 0.1304], ["O", "2i", 0.2135, 0.7845, 0.0404], ["O", "2i", 0.3198, 0.12, 0.586], ["O", "2i", 0.3309, 0.2239, 0.3582], ["O", "2i", 0.3271, 0.5525, 0.9162], ["N", "2i", 0.3083, 0.2474, 0.4786]], "relaxed_in": "r²SCAN+rVV10", "starting_structure": "a measured one from the Crystallography Open Database"}, "ground_state": {"method": "r²SCAN+rVV10", "program": "our DFT code", "energy_above_hull_meV_per_atom": 374, "magnetic_order": "none"}, "notes_on_the_results": {"notes": ["The remaining notes are on the crystal's structure and ground state.", "Its volume ends 6% smaller than in the measured structure from which it began. The calculation leaves out thermal and zero-point expansion."]}, "run_times": {"this_property": ["Our DFT code, r²SCAN+rVV10 single point with Bader charges (50 atoms, 90 k-points): 41 s on 16 vCPUs (AMD EPYC)."]}}